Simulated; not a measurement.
{"subject": "3C-SiC with Te on 3.12% of the C sites (1.5×10²¹ cm⁻³)", "series": ["Dopants on 3.12% of the C sites of 3C-SiC (1.5×10²¹ cm⁻³)", "Te on C in 3C-SiC"], "host": {"name": "3C-SiC", "space_group": "F-43m", "conventional_vectors_ang": {"a": [4.357, 0.0, 0.0], "b": [0.0, 0.0, 4.357], "c": [0.0, -4.357, 0.0]}, "about": "Its lattice was relaxed beforehand in our DFT code, with r²SCAN.", "conduction_edge_at": "X", "valence_edge_at": "Γ"}, "cell": {"about": "One neutral dopant in a periodic cell with the undoped lattice, so the dopants form an ordered array, all of them substitutional, with no pairs, clusters or compensating defects. It doesn't show whether so much can be dissolved, or how much of it would be active in a real sample. In particular, one neutral dopant can't form a negative DX centre by taking another's electron.", "formula": "Si32C31Te", "nearest_dopants_apart_ang": 8.7, "vectors_ang": [[8.713, 0.0, 0.0], [0.0, 8.713, 0.0], [0.0, 0.0, 8.713]]}, "structure": {"method": "r²SCAN in VASP 6.6.1 (our patched build), on a k-mesh of 3×3×3, through Γ, with our own optimiser. PBEsol first relaxed 6 starts with no symmetry in a cell of 64 atoms: the dopant on its site, with its neighbours moved out or in, with a bond broken in either of two ways, and shaken. r²SCAN then relaxed the lowest few there, each with the symmetry that it nearly had, and the best once more with no symmetry and a bond stretched. A form with less symmetry is taken only if it's lower by about 0.03 eV. In r²SCAN, a dopant whose valence differs from the replaced atom's began with a moment, and unless one is given lost it, or was lower without it. A hybrid's own relaxation, which wasn't run, might trap a carrier that this leaves free. On a k-mesh of 6×6×6, shifted off Γ, the best form's forces were large, so it was relaxed again there.", "known_error": "The search can miss a lower form for a dopant with two or more spare electrons. ", "site": "C site, beside 4 Si", "point_group": "-43m", "keeps_the_site's_symmetry": true, "dopant's_move_ang": 0.0, "bonds_ang": ["Si 2.353", "Si 2.353", "Si 2.353", "Si 2.353"], "the_replaced_atom's_bonds_ang": ["Si 1.887", "Si 1.887", "Si 1.887", "Si 1.887"], "atoms_near_the_dopant_ang": ["Te 0.000 0.000 0.000", "Si -1.359 1.359 1.359", "Si -1.359 -1.359 -1.359", "Si 1.359 1.359 -1.359", "Si 1.359 -1.359 1.359", "C 0.008 2.232 2.232", "C -0.008 2.232 -2.232", "C -0.008 -2.232 2.232", "C 0.008 -2.232 -2.232", "C 2.232 0.008 2.232", "C 2.232 -0.008 -2.232", "C 2.232 2.232 0.008", "C 2.232 -2.232 -0.008", "C -2.232 -0.008 2.232", "C -2.232 0.008 -2.232", "C -2.232 2.232 -0.008", "C -2.232 -2.232 0.008", "Si -1.095 1.095 -3.283", "Si -1.095 3.283 -1.095", "Si -1.095 -3.283 1.095", "Si -1.095 -1.095 3.283", "Si 1.095 1.095 3.283", "Si 1.095 3.283 1.095", "Si 1.095 -3.283 -1.095", "Si 1.095 -1.095 -3.283", "Si 3.283 1.095 1.095", "Si 3.283 -1.095 -1.095", "Si -3.283 1.095 -1.095", "Si -3.283 -1.095 1.095"]}, "lattice_strain": {"method": "r²SCAN in VASP 6.6.1 (our patched build): the doped cell's stress, less the undoped cell's and corrected for the plane waves' cutoff and the forces left on its atoms, over the host's stiffness. This is the strain that would free the cell, to first order, averaged over the dopant's orientations. It includes the free carriers' own effect. The bands below are at the undoped lattice, and the gap's further change is the undoped host's under this strain, in r²SCAN.", "known_error": "Against measured lattices, for 17 dopants in Si, Ge, diamond, GaAs, GaSb and two oxides, the median error in the strain over the dopants' density was 0.25 Å³, or 9%, with every sign right, which passed our check. In those oxides, Nb's in SrTiO₃ was 1% too large, and Sn's in In₂O₃ 37% too small. It has no layered host.", "mean_linear_strain_percent": 1.034, "linear_strain_over_the_dopants'_density_ang3": 6.84, "gap's_further_change_eV": 0.02}, "bands": {"method": "Each method is a self-consistent run in VASP 6.6.1 (our patched build) on the structure above, with a Gaussian smearing of 0.08 eV and no spin–orbit coupling. Our own script unfolds its orbitals by projecting them on the host's Bloch states. A doped cell's band edge is where most of the weight of the host's edge state has gone, so the dopant's own states may lie in the gap beyond it. Where the dopant splits degenerate states, an edge or valley is the mean of those that fold onto one k-point of the cell. Changes are from the same cell with no dopant, and an edge's own shift is against the mean potential at the cores of the host's atoms beyond the dopant's neighbours. A share on an atom is that of the weight within all the atoms' spheres. Carriers count as free where over half of their orbital (or 35%, if that gives a whole number of them) lies on the host's few states nearest the edge, or nearly all on its nearest dozen, and the edge itself holds some. Two filled orbitals that share one such state evenly count as one. The plane waves reach 430 eV, with the PAW files C_GW, Si_GW and Te_GW. The undoped host's Fermi surface for that many carriers comes from fine k-meshes of its primitive cell, in the same method, at 0 K, and gives the rigid bands' values. The unfolded band's shift and slope at 2 pairs of k-points then give the values with the dopant, and those with the same carriers in a uniform background in its place. Those points lie away from the array's Bragg planes, on HSE06's surface for the nearest of 0.5, 1, 2 or 3 carriers in the cell. An ordered array also slows an orbital just by mixing in the host's states that it folds nearby, as a random alloy wouldn't. So the slope is divided by that which the same mixture of up to 14 of the nearest would have in the rigid bands. The Fermi level and the edges keep the array's repulsion between those states, except among nearly level ones, whose mean is taken. The optical mass is ne²/ε₀ωp², with ωp unscreened, so a measured plasma edge lies lower by about √ε∞. It has no enhancement by phonons. None of these functionals has the carriers' dynamical screening, which narrows a real doped crystal's gap, and only the hybrid has part of their exchange. The array folds host states near the conduction edge onto each other, and the dopant's self-consistent potential mixes them. The scattering potential is the root-mean-square matrix element between those that first become nearly level, about 0.00 eV from the edge and 1.44 Å⁻¹ apart, times the cell's volume. Where a second band is nearly level at the same wavevector, the mean includes the element with it too, which may be zero by symmetry. In the Born approximation the rate of scattering between them goes as its square. It isn't a mobility, and says nothing of scattering between other states. It's left out where the dopant mixes them strongly with further levels.", "known_error": "The masses missed our check against measured plasma energies: for 10 pairs of host and dopant, HSE06's median error was 32%, and the meta-GGAs' 19 to 34%. In HSE06, Mo in In₂O₃ got no mass, and counts as a miss. P in Ge was within 1%, Sn in In₂O₃ about 10% too light, C in GaAs 45% too heavy, and Nb in SrTiO₃ 65% too light. Two labs' masses for Al in ZnO themselves differ by a factor of 1.8. The rise of the absorption edge, or of the Fermi level over the valence edge, missed our check: for 10 donors in oxides and GaN, HSE06's was always above the measured one, by a median of 0.24 eV, or 82%, and the meta-GGAs' by 0.23 to 0.29 eV. It had the right order in 39 of the 41 pairs of one lab's samples that differ by over 0.05 eV. The gap's narrowing by carriers missed our check: for Si in β-Ga₂O₃ and Zn in GaAs, HSE06 gave only about 12% of that inferred from measurements, and the meta-GGAs about 5%. In our tests on F in ZnO and Al in Si, a cutoff of 620 eV with finer grids moved the meta-GGAs' change of gap, Fermi level and mass by at most 1%. For Al in 54 atoms of Si, a finer k-mesh moved HSE06's by 3%, 1% and under 1%. The array's shape matters. For 147 dopants in two shapes of cell, scaled to one concentration, r²SCAN's change of gap differed by a median of 0.012 eV (28% of it), and for one in ten by over 0.04 eV, or more than its own size. Between two shapes of cell, for 120 donors and acceptors in r²SCAN, the dopant's effect on the Fermi level differed by a median of 0.006 eV (2% of its depth), and for one in ten by over 0.04 eV (9%). Its effect on the mass differed by under 4% of the mass for nine in ten.", "HSE06, a screened hybrid": {"k_mesh": "2×2×2, shifted off Γ", "spin": "It was run without spin.", "outcome": "Each dopant gives 2 free electrons to the host's conduction band, or 3.0×10²¹ cm⁻³.", "undoped_gap_eV": 2.223, "gap_change_eV": -0.341, "conduction_edge": {"shift_eV": -0.276, "weight_kept_percent": 98, "on_the_dopant_percent": 4.3, "split_between": [{"shift_eV": -0.911, "weight_percent": 32}, {"shift_eV": 0.027, "weight_percent": 66}]}, "valence_edge": {"shift_eV": 0.064, "weight_kept_percent": 87, "on_the_dopant_percent": 12.0, "split_between": [{"shift_eV": -0.788, "weight_percent": 11}, {"shift_eV": 0.064, "weight_percent": 87}]}, "free_electrons": {"with_the_dopant": {"optical_mass_in_electron_masses": 0.385, "unscreened_plasma_energy_eV": 3.29}, "undoped_in_a_uniform_background": {"gap_change_eV": -0.103, "fermi_level_above_the_conduction_edge_eV": 1.01, "optical_mass_in_electron_masses": 0.393, "unscreened_plasma_energy_eV": 3.26}, "undoped_with_rigid_bands": {"fermi_level_above_the_conduction_edge_eV": 0.983, "optical_mass_in_electron_masses": 0.402, "unscreened_plasma_energy_eV": 3.22, "states_at_the_fermi_level_per_eV_cm3": 5.4e+21}}, "band_at_the_fermi_surface": {"slope_over_the_undoped_band's": 1.04, "at_each_pair_of_k_points": [1.04, 1.04], "with_only_the_seven_nearest_put_down_to_the_array": 1.04, "with_the_array's_own_slowing": 0.98, "weight_kept_percent": 56, "on_the_dopant_percent": 5.6, "mostly_in_its_shell": "s", "on_the_replaced_atom_when_undoped_percent": 0.9}, "scattering_potential_for_electrons_eV_ang3": 210.0, "notes": ["It's given no Fermi level with the dopant, for the reason in another method's note.", "The mass with the dopant is rough, and may change much with the cell, since the band keeps only 56% of its weight at the sampled k-points."]}, "r²SCAN, a meta-GGA": {"k_mesh": "6×6×6, shifted off Γ", "spin": "It was run without spin.", "outcome": "Each dopant gives 2 free electrons to the host's conduction band, or 3.0×10²¹ cm⁻³.", "undoped_gap_eV": 1.72, "gap_change_eV": -0.267, "conduction_edge": {"shift_eV": -0.215, "weight_kept_percent": 97, "on_the_dopant_percent": 4.3, "split_between": [{"shift_eV": -0.771, "weight_percent": 31}, {"shift_eV": 0.049, "weight_percent": 66}]}, "valence_edge": {"shift_eV": 0.052, "weight_kept_percent": 88, "on_the_dopant_percent": 11.0, "split_between": [{"shift_eV": -0.776, "weight_percent": 10}, {"shift_eV": 0.052, "weight_percent": 88}]}, "free_electrons": {"with_the_dopant": {"optical_mass_in_electron_masses": 0.417, "unscreened_plasma_energy_eV": 3.16}, "undoped_in_a_uniform_background": {"gap_change_eV": -0.027, "fermi_level_above_the_conduction_edge_eV": 0.963, "optical_mass_in_electron_masses": 0.411, "unscreened_plasma_energy_eV": 3.18}, "undoped_with_rigid_bands": {"fermi_level_above_the_conduction_edge_eV": 0.96, "optical_mass_in_electron_masses": 0.412, "unscreened_plasma_energy_eV": 3.18, "states_at_the_fermi_level_per_eV_cm3": 5.6e+21}, "rigid_bands'_change_with_spin_orbit_coupling": {"fermi_level's_depth_eV": 0.0, "optical_mass_percent": 0}}, "band_at_the_fermi_surface": {"slope_over_the_undoped_band's": 0.99, "at_each_pair_of_k_points": [0.99, 0.99], "with_only_the_seven_nearest_put_down_to_the_array": 0.99, "with_the_array's_own_slowing": 0.93, "weight_kept_percent": 56, "on_the_dopant_percent": 5.5, "mostly_in_its_shell": "s", "on_the_replaced_atom_when_undoped_percent": 0.9}, "scattering_potential_for_electrons_eV_ang3": 180.0, "notes": ["It's given no Fermi level with the dopant, since the sampled k-points put it 0.66 eV into the band, but the cell's own k-mesh 0.87 eV.", "The mass with the dopant is rough, and may change much with the cell, since the band keeps only 56% of its weight at the sampled k-points."]}, "TASK, a meta-GGA made for band gaps": {"k_mesh": "6×6×6, shifted off Γ", "spin": "It was run without spin.", "outcome": "Each dopant gives 2 free electrons to the host's conduction band, or 3.0×10²¹ cm⁻³.", "undoped_gap_eV": 1.99, "gap_change_eV": -0.335, "conduction_edge": {"shift_eV": -0.275, "weight_kept_percent": 97, "on_the_dopant_percent": 4.3, "split_between": [{"shift_eV": -0.918, "weight_percent": 31}, {"shift_eV": 0.031, "weight_percent": 66}]}, "valence_edge": {"shift_eV": 0.06, "weight_kept_percent": 88, "on_the_dopant_percent": 11.0, "split_between": [{"shift_eV": -0.811, "weight_percent": 10}, {"shift_eV": 0.06, "weight_percent": 88}]}, "free_electrons": {"with_the_dopant": {"optical_mass_in_electron_masses": 0.385, "unscreened_plasma_energy_eV": 3.29}, "undoped_in_a_uniform_background": {"gap_change_eV": -0.087, "fermi_level_above_the_conduction_edge_eV": 1.041, "optical_mass_in_electron_masses": 0.381, "unscreened_plasma_energy_eV": 3.31}, "undoped_with_rigid_bands": {"fermi_level_above_the_conduction_edge_eV": 1.031, "optical_mass_in_electron_masses": 0.385, "unscreened_plasma_energy_eV": 3.29, "states_at_the_fermi_level_per_eV_cm3": 5.2e+21}}, "band_at_the_fermi_surface": {"slope_over_the_undoped_band's": 1.0, "at_each_pair_of_k_points": [0.99, 1.0], "with_only_the_seven_nearest_put_down_to_the_array": 1.0, "with_the_array's_own_slowing": 0.94, "weight_kept_percent": 54, "on_the_dopant_percent": 5.3, "mostly_in_its_shell": "s", "on_the_replaced_atom_when_undoped_percent": 0.9}, "scattering_potential_for_electrons_eV_ang3": 210.0, "notes": ["It's given no Fermi level with the dopant, since the sampled k-points put it 0.68 eV into the band, but the cell's own k-mesh 0.93 eV.", "The mass with the dopant is rough, and may change much with the cell, since the band keeps only 54% of its weight at the sampled k-points."]}, "LAK, a meta-GGA made for gaps and bonding": {"k_mesh": "6×6×6, shifted off Γ", "spin": "It was run without spin.", "outcome": "Each dopant gives 2 free electrons to the host's conduction band, or 3.0×10²¹ cm⁻³.", "undoped_gap_eV": 2.134, "gap_change_eV": -0.373, "conduction_edge": {"shift_eV": -0.299, "weight_kept_percent": 97, "on_the_dopant_percent": 4.4, "split_between": [{"shift_eV": -0.963, "weight_percent": 31}, {"shift_eV": 0.014, "weight_percent": 66}]}, "valence_edge": {"shift_eV": 0.074, "weight_kept_percent": 86, "on_the_dopant_percent": 12.0, "split_between": [{"shift_eV": -0.767, "weight_percent": 11}, {"shift_eV": 0.074, "weight_percent": 86}]}, "free_electrons": {"with_the_dopant": {"optical_mass_in_electron_masses": 0.417, "unscreened_plasma_energy_eV": 3.16}, "undoped_in_a_uniform_background": {"gap_change_eV": -0.103, "fermi_level_above_the_conduction_edge_eV": 0.952, "optical_mass_in_electron_masses": 0.413, "unscreened_plasma_energy_eV": 3.18}, "undoped_with_rigid_bands": {"fermi_level_above_the_conduction_edge_eV": 0.94, "optical_mass_in_electron_masses": 0.418, "unscreened_plasma_energy_eV": 3.16, "states_at_the_fermi_level_per_eV_cm3": 5.6e+21}}, "band_at_the_fermi_surface": {"slope_over_the_undoped_band's": 1.0, "at_each_pair_of_k_points": [1.0, 1.01], "with_only_the_seven_nearest_put_down_to_the_array": 1.0, "with_the_array's_own_slowing": 0.93, "weight_kept_percent": 51, "on_the_dopant_percent": 5.7, "mostly_in_its_shell": "s", "on_the_replaced_atom_when_undoped_percent": 0.9}, "scattering_potential_for_electrons_eV_ang3": 210.0, "notes": ["It's given no Fermi level with the dopant, since the sampled k-points put it 0.56 eV into the band, but the cell's own k-mesh 0.84 eV.", "The mass with the dopant is rough, and may change much with the cell, since the band keeps only 51% of its weight at the sampled k-points."]}, "agreement": "The methods agree on the number of free carriers. At the undoped lattice the gap narrows in HSE06, r²SCAN, TASK and LAK. Against the rigid bands', the optical mass changes by no more than 8% in HSE06, r²SCAN, TASK and LAK."}, "run_times": ["PBEsol relaxation of a doped cell in VASP, 6 runs (64 atoms): 130 to 311 s each on 8 vCPUs (AMD EPYC, Intel Xeon).", "r²SCAN relaxation of a doped cell in VASP, 4 runs (64 atoms): 404 to 1,769 s each on 16 vCPUs (AMD EPYC, Intel Xeon).", "r²SCAN bands of the doped cell in VASP, 2 runs (64 atoms): 435 to 711 s each on 16 vCPUs (AMD EPYC, Intel Xeon).", "r²SCAN stress of the doped cell in VASP, 2 runs (64 atoms): 519 to 628 s each on 8 vCPUs (AMD EPYC, Intel Xeon).", "r²SCAN stress of the undoped cell in VASP (64 atoms): 583 s on 8 vCPUs (AMD EPYC).", "r²SCAN bands of the undoped cell in VASP (64 atoms): 491 s on 16 vCPUs (AMD EPYC).", "r²SCAN bands of the undoped cell with carriers in a uniform background in VASP (64 atoms): 293 s on 16 vCPUs (AMD EPYC).", "TASK bands of the doped cell in VASP (64 atoms): 418 s on 16 vCPUs (AMD EPYC).", "TASK bands of the undoped cell in VASP (64 atoms): 379 s on 16 vCPUs (AMD EPYC).", "TASK bands of the undoped cell with carriers in a uniform background in VASP (64 atoms): 262 s on 16 vCPUs (AMD EPYC).", "LAK bands of the doped cell in VASP (64 atoms): 354 s on 16 vCPUs (Intel Xeon).", "LAK bands of the undoped cell in VASP (64 atoms): 251 s on 16 vCPUs (AMD EPYC).", "LAK bands of the undoped cell with carriers in a uniform background in VASP (64 atoms): 448 s on 16 vCPUs (AMD EPYC).", "HSE06 bands of the doped cell in VASP (64 atoms): 734 s on 32 vCPUs (AMD EPYC).", "HSE06 bands of the undoped cell in VASP (64 atoms): 519 s on 32 vCPUs (Intel Xeon).", "HSE06 bands of the undoped cell with carriers in a uniform background in VASP (64 atoms): 746 s on 32 vCPUs (AMD EPYC)."]}